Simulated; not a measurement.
{"formula": "Rb2Te5", "space_group": "C2/m", "property": "lattice thermal conductivity", "of": {"temperature_K": 300}, "method": {"name": "the phonons' Boltzmann equation with three-phonon, four-phonon and isotope scattering, and wave-like tunnelling between branches, on forces from r²SCAN+rVV10", "program": "The DFT code, phono3py 4.13 and FourPhonon 1.3, with our own scripts for the force constants", "known_error": "In our test of r²SCAN near 300 K on 7 crystals with such strongly damped phonons, it was typically a factor of 1.4 from the measured value, and mostly too low."}, "notes": ["The conductivity is a mean over directions, for the perfect lattice as it is at 0 K, whether or not that survives to this temperature.", "The force constants were fitted to the forces in 206 randomly displaced supercells, with Born charges found by perturbation theory with r²SCAN.", "The strongest bonds set the cubic forces' share, which says little of a loosely held atom.", "The carriers' medians are weighted by the heat that each mode carries, and that of the free path needn't be the product of the other two. These medians follow whichever modes still carry the heat, so more scattering can raise them.", "Branches are counted from the lowest at each wavevector.", "The phonons' mesh has 1,638 wavevectors, and a listed mode's share of the heat is that of all its equivalent wavevectors together. The modes nearest Γ also stand for the longer waves that the mesh misses, so their shares, and those of the lowest frequencies, depend on the mesh.", "Tunnelling between branches is in the conductivity, and is left out of the shares of the heat and of the medians.", "An element's sites are numbered in the order in which the structure lists them.", "Wavevectors q are in the reciprocal axes of the conventional cell.", "The values leave out spin–orbit coupling."], "caution": "Some of these results are doubtful; see the notes after them.", "values": {"conductivity_W_per_m_K": 0.75, "conductivity_by_axis_W_per_m_K": {"a": 0.83, "b": 0.63, "c": 0.87}, "principal_conductivities_W_per_m_K": [0.63, 0.71, 0.91], "isotopically_pure_conductivity_W_per_m_K": 0.75, "conductivity_in_100_nm_grains_W_per_m_K": 0.65, "conductivity_by_axis_within_one_100_nm_grain_W_per_m_K": {"a": 0.72, "b": 0.53, "c": 0.76}, "frequency_below_which_heat_is_carried_in_100_nm_grains_cm-1": {"50%": 31, "90%": 92}, "percent_of_heat_by_the_lowest_three_branches_in_100_nm_grains": 63, "lattice_thermal_diffusivity_mm2_per_s": 0.71, "isochoric_heat_capacity_MJ_per_m3_K": 1.05, "heat_carriers": {"median_free_path_nm": 7.5, "median_speed_km_per_s": 1.3, "median_lifetime_ps": 5.6, "percent_of_heat_capacity_that_carries_half_the_heat": 2.9}, "frequency_below_which_heat_is_carried_cm-1": {"50%": 28, "90%": 87}, "percent_of_heat_by_frequency_cm-1": {"0 to 20": 32, "20 to 40": 36, "40 to 60": 13, "60 to 80": 7, "80 to 100": 5, "100 to 120": 4, "over 120": 3}, "percent_of_heat_by_branch": {"1": 24, "2": 23, "3": 21, "4": 5, "5": 3, "6": 2, "7 to 21": 23}, "modes_that_carry_the_most_heat": [{"branch": 3, "at": "q = (0, 1/9, 0)", "equivalent_wavevectors": 2, "frequency_cm-1": 10, "speed_km_per_s": 2.4, "lifetime_ps": 79, "percent_of_heat": 2.2}, {"branch": 2, "at": "q = (1/7, 0, 0)", "equivalent_wavevectors": 2, "frequency_cm-1": 8, "speed_km_per_s": 2.2, "lifetime_ps": 61, "percent_of_heat": 1.6}, {"branch": 3, "at": "q = (1/7, 0, −1/13)", "equivalent_wavevectors": 2, "frequency_cm-1": 14, "speed_km_per_s": 2.8, "lifetime_ps": 30, "percent_of_heat": 1.4}, {"branch": 2, "at": "q = (1/7, 1/9, −1/13)", "equivalent_wavevectors": 4, "frequency_cm-1": 9, "speed_km_per_s": 1.4, "lifetime_ps": 68, "percent_of_heat": 1.3}, {"branch": 1, "at": "q = (0, 1/9, 1/13)", "equivalent_wavevectors": 4, "frequency_cm-1": 8, "speed_km_per_s": 1.5, "lifetime_ps": 56, "percent_of_heat": 1.1}, {"branch": 1, "at": "q = (1/7, 1/9, 0)", "equivalent_wavevectors": 4, "frequency_cm-1": 7, "speed_km_per_s": 1.3, "lifetime_ps": 57, "percent_of_heat": 0.9}, {"branch": 2, "at": "q = (0, 0, 1/13)", "equivalent_wavevectors": 2, "frequency_cm-1": 7, "speed_km_per_s": 2.1, "lifetime_ps": 36, "percent_of_heat": 0.8}, {"branch": 3, "at": "q = (1/7, 1/9, 0)", "equivalent_wavevectors": 4, "frequency_cm-1": 15, "speed_km_per_s": 2.5, "lifetime_ps": 14, "percent_of_heat": 0.8}], "heat_capacity_weighted_anharmonic_linewidth_percent_of_frequency": 4.1, "cubic_forces_at_classical_thermal_displacements_percent_of_harmonic": 27, "four_phonon_percent_of_heat_carrying_phonons_scattering": 13, "tunnelling_percent_of_conductivity": 13}, "structure": {"cell": {"a": 11.613, "b": 9.101, "c": 5.776, "beta": 116.96}, "sites": [["Rb", "4i", 0.3169, 0, 0.6438], ["Te", "2a", 0, 0, 0], ["Te", "8j", 0.093, 0.2415, 0.7596]], "relaxed_in": "r²SCAN+rVV10", "starting_structure": "a calculated one from the Materials Project"}, "ground_state": {"method": "r²SCAN+rVV10", "program": "dft", "energy_above_hull_meV_per_atom": 0, "magnetic_order": "none"}, "notes_on_the_results": {"notes": ["The direction of the lowest principal value lies along b.", "The conductivity would be 14% higher without four-phonon scattering, and 1% lower in the relaxation-time approximation.", "Our own correction for the longest sound waves, which phono3py's mesh samples poorly, gives 7% of the conductivity.", "The grains' walls are taken to scatter every phonon. The conductivity in grains includes 0.10 W/(m K) of tunnelling, which was calculated again with the walls' scattering added to the modes' widths. The values by axis within one grain include tunnelling.", "Tunnelling isn't calculated again for the mean values without four-phonon scattering and with one isotope of each element, but is held at 0.10 W/(m K).", "By the fitted force constants, the lowest optical mode at Γ is 47 cm⁻¹, with 65% of its kinetic energy on Te (65% on Te2) and 35% on Rb; and the lowest mode of the waves that double the cell, at q = (1/2, 1/2, 0), is 24 cm⁻¹, with 87% of its kinetic energy on Te (66% on Te2 and 21% on Te1) and 13% on Rb. Under 40 cm⁻¹ the fit can be off by tens of cm⁻¹, and can hide a weak instability. A mode can be low because its atoms are heavy, so these shares needn't show which atom is held most loosely.", "At 300 K its phonons are strongly damped. Heat then also shifts their frequencies, which is left out, and can change the value by a third or more.", "A separate calculation of its harmonic spectrum, by frozen waves, found no imaginary mode at its own wavevectors.", "The remaining notes are on the crystal's structure and ground state.", "In r²SCAN+rVV10, a gap as narrow as this crystal's is often half the real one, or less."]}, "run_times": {"this_property": ["Drawing of randomly displaced supercells: 2 s on 4 vCPUs (AMD EPYC).", "r²SCAN+rVV10 single point, 190 runs: from 8 s (35 atoms, 6 k-points) to 20 s (28 atoms, 12 k-points) on 16 vCPUs (AMD EPYC), summing to 38 min.", "r²SCAN+rVV10 single point, 20 runs (21 atoms): from 12 s (6 k-points) to 32 s (9 k-points) on 4 vCPUs (AMD EPYC), summing to 7.2 min.", "r²SCAN DFPT permittivity and Born charges with their ground state (7 atoms, 147 k-points, further k-points of its own for the field's response): 82 s on 16 vCPUs (AMD EPYC).", "phono3py and FourPhonon, phonon Boltzmann transport with three-phonon scattering and randomly sampled four-phonon processes, after a fit of force constants to given forces (7 atoms, 1,638 three-phonon q-points): 6.9 min on 16 vCPUs (AMD EPYC).", "Together these used 13 vCPU-hours."]}}